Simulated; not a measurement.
{"formula": "CeIrAl", "space_group": "Pnma", "property": "relaxed structure and formation energy", "method": {"name": "r²SCAN", "program": "dft", "known_error": "On alloys and other crystals with few anions or none in our tests, it missed measured formation enthalpies by 0.05 eV per atom and volumes by 1.5% on average."}, "notes": ["A learned potential took the relaxation's first steps, and DFT finished it. No distortion of lower symmetry was looked for, except any that an order of spins or orbitals brings, so the crystal may be unstable against one.", "The values with spin–orbit coupling rest on a further run, with no atom moved and the spins started along c. All the others leave it out.", "The hull is built from a list of measured and predicted phases of these elements, in the same method. Most of those were relaxed by a learned potential and then loosely by DFT, which in a few left the potential's cell as it was.", "In our tests the cohesive energies of 22 transition metals missed by 0.4 eV per atom on average, and a compound carries its elements' errors in proportion.", "The states at the Fermi level are averaged over about 0.1 eV.", "The formation energy is relative to fcc Ce, fcc Ir and fcc Al.", "The relaxed crystal is itself among the listed phases, one from the Materials Project.", "r²SCAN leaves the 4f electron of trivalent Ce at the Fermi level, which can make an insulator a metal. A partly filled 4f shell has several states in r²SCAN, and a calculation can end in one that is up to 0.1 eV per atom above the lowest.", "The moment on Ce is the spin alone, without the orbital moment, which opposes the spin and is usually larger."], "caution": "Some of these results are doubtful; see the notes after them.", "values": {"formation_energy_eV_per_atom": -0.934, "energy_above_hull_meV_per_atom": 0, "cohesive_energy_eV_per_atom": 5.83, "band_gap_eV": 0.0, "states_at_fermi_level_per_eV_per_atom": 0.97, "unenhanced_sommerfeld_coefficient_mJ_per_K2_per_mol_of_atoms": 2.28, "density_g_per_cm3": 10.1, "volume_Å3_per_atom": 19.69, "magnetic_order": "antiferromagnetic", "kind_of_order_is_decided_in_this_method": false, "net_moment_μB_per_formula_unit": 0.0, "formation_energy_with_spin_orbit_eV_per_atom": -0.931, "band_gap_with_spin_orbit_eV": 0.0, "states_at_fermi_level_with_spin_orbit_per_eV_per_atom": 0.95, "dimensions_of_bonding": 3, "is_polar": false, "nearest_neighbours_Å": {"Ir–Al": 2.59, "Ce–Ir": 2.83}, "neighbours": {"Ce": "5 Ir (1 at 2.83, 2 at 3.02 and 2 at 3.03 Å), 6 Al at 3.08 to 3.38 Å and 4 Ce (2 at 3.61 and 2 at 3.63 Å)", "Ir": "4 Al (1 at 2.59, 2 at 2.69 and 1 at 2.70 Å) and 5 Ce (1 at 2.83, 2 at 3.02 and 2 at 3.03 Å)", "Al": "4 Ir (1 at 2.59, 2 at 2.69 and 1 at 2.70 Å), 2 Al at 2.99 Å and 6 Ce at 3.08 to 3.38 Å [distorted cuboctahedron]"}, "lowest_mixture_of_other_formulas": [{"formula": "Ce2Ir3Al", "space_group": "R-3m", "share_of_atoms": 0.375, "formation_energy_eV_per_atom": -0.946, "structure_is_from": "Alexandria"}, {"formula": "Ce2IrAl", "space_group": "P6_3cm", "share_of_atoms": 0.333, "formation_energy_eV_per_atom": -0.746, "structure_is_by_analogy": true}, {"formula": "Ce2Ir3Al9", "space_group": "Cmcm", "share_of_atoms": 0.292, "formation_energy_eV_per_atom": -0.897, "structure_is_from": "the Materials Project"}], "energy_above_that_mixture_meV_per_atom": -69}, "structure": {"cell": {"a": 6.883, "b": 4.33, "c": 7.929}, "sites": [["Ce", "4c", 0.0379, 0.25, 0.1805], ["Ir", "4c", 0.2624, 0.25, 0.8818], ["Al", "4c", 0.1329, 0.25, 0.5607]], "relaxed_in": "r²SCAN", "before_relaxation": {"source": "a calculated one from the Materials Project", "space_group": "Pnma", "cell": {"a": 6.886, "b": 4.345, "c": 7.968}, "sites": [["Ce", "4c", 0.0354, 0.25, 0.1831], ["Ir", "4c", 0.2617, 0.25, 0.8832], ["Al", "4c", 0.1378, 0.25, 0.5624]]}}, "notes_on_the_results": {"notes": ["Another structure of this formula, one built by analogy with a form of ThIrAl, in space group P-62m, lies 4 meV per atom above the crystal, which counts as a tie, and has nearly the same volume.", "The magnetic order is undecided, since the lowest states are too close to rank with confidence. DFT often gives a metal weak moments that the real one lacks, so this one's may not be real.", "In its magnetic order, a distortion shifts atoms by up to 0.03 Å, which is averaged out in the structure that is given."]}, "run_times": {"relaxation_and_ground_state": ["r²SCAN single point, 6 runs (12 atoms): from 23 s (144 k-points, light settings) to 9.4 min (144 k-points, spin-polarised, light settings) on 4 vCPUs (AMD EPYC), summing to 24 min.", "r²SCAN single point, 12 runs (spin-polarised): from 61 s (24 atoms, 80 k-points, light settings) to 18 min (24 atoms, 192 k-points) on 16 vCPUs (AMD EPYC), summing to 37 min.", "r²SCAN relaxation, 4 runs (spin-polarised): from 2.9 min (12 atoms, 168 k-points, 7 steps) to 11 min (24 atoms, 192 k-points, 6 steps) on 16 vCPUs (AMD EPYC), summing to 25 min.", "r²SCAN single point with band energies (24 atoms, 192 k-points, bands at 166 k-points, spin-polarised): 5.6 min on 16 vCPUs (AMD EPYC).", "r²SCAN single point with density of states (24 atoms, 48 k-points, 384-point k-mesh for the density of states, spin-polarised): 1.8 min on 16 vCPUs (AMD EPYC).", "r²SCAN+SOC single point with density of states (24 atoms, 48 k-points, 384-point k-mesh for the density of states): 27 min on 16 vCPUs (AMD EPYC).", "Together these used 27 vCPU-hours."]}}